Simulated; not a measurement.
{"material": "amorphous Sb₃₃Ge₃₁Te₃₆", "nominal_atomic_percent": {"Ge": 31.0, "Sb": 33.0, "Te": 36.0}, "how_its_cells_were_made": "A learned potential (a NEP) cooled 6 melts of about 100 atoms (starting temperature 1200 K) at 0.7 to 2.1 K/ps, under 0.3 GPa, and another, PET-MAD, annealed them. VASP, in r²SCAN+rVV10 without spin, then relaxed each glass's atoms and volume at 0 K. The melts were cooled under a load, which was chosen to bring six trial glasses near their measured densities. So fast a quench leaves more disorder than a real glass has, and the composition may really crystallise or unmix.", "cell": "Number 1 of 6. One cell's values scatter about the glass's.", "atoms_in_the_cell": {"Ge": 30, "Sb": 32, "Te": 35}, "structure": {"method": "A learned potential's quench, last relaxed in r²SCAN+rVV10 by our DFT code.", "cubic_cell_side_angstrom": 14.482, "positions_angstrom": {"Ge": [[6.92, 0.61, 4.91], [7.21, 0.72, 0.73], [8.34, 4.27, 3.75], [10.26, 5.23, 11.73], [2.19, 4.03, 4.81], [9.27, 5.52, 1.86], [7.42, 1.47, 12.77], [3.48, 1.09, 7.34], [7.93, 0.36, 10.52], [4.42, 0.48, 5.1], [8.31, 7.13, 5.84], [13.71, 10.12, 4.04], [14.14, 3.92, 13.25], [2.37, 9.06, 0.37], [13.14, 4.82, 2.91], [12.05, 5.33, 5.06], [13.59, 7.92, 7.6], [7.87, 1.94, 2.94], [7.96, 5.48, 14.18], [2.52, 7.06, 13.31], [7.4, 12.12, 7.22], [12.36, 14.12, 8.7], [5.65, 3.23, 12.63], [0.61, 6.22, 2.26], [6.53, 7.78, 9.14], [4.86, 6.83, 12.4], [10.64, 7.35, 4.92], [5.12, 9.14, 5.45], [3.92, 9.47, 2.3], [2.56, 7.28, 9.48]], "Sb": [[2.97, 6.34, 3.52], [5.46, 11.72, 2.84], [4.75, 11.78, 13.73], [11.23, 3.79, 1.21], [11.91, 4.56, 9.59], [9.51, 3.06, 13.2], [10.51, 7.84, 2.31], [6.04, 7.74, 2.27], [1.9, 11.64, 14.13], [2.39, 0.44, 12.67], [1.48, 13.93, 8.26], [7.83, 1.57, 7.23], [6.3, 5.5, 4.83], [2.53, 8.97, 4.57], [8.23, 9.58, 2.91], [8.04, 10.96, 0.34], [4.84, 13.98, 1.12], [10.07, 9.11, 13.78], [13.02, 12.05, 0.25], [12.77, 13.99, 5.07], [6.45, 4.14, 7.41], [12.18, 11.57, 10.7], [10.19, 3.39, 5.56], [12.68, 9.76, 12.9], [9.54, 10.91, 9.73], [2.21, 1.31, 1.1], [10.88, 12.99, 13.0], [0.12, 0.08, 10.84], [3.15, 11.88, 9.55], [11.71, 1.23, 12.47], [3.2, 12.63, 4.44], [4.63, 13.53, 11.45]], "Te": [[10.54, 1.55, 3.27], [14.43, 8.52, 1.27], [1.17, 13.64, 2.55], [6.15, 5.1, 10.81], [9.14, 13.45, 1.18], [4.8, 11.48, 6.87], [4.68, 7.2, 7.28], [5.67, 4.31, 0.52], [13.53, 1.47, 7.03], [12.21, 5.75, 13.56], [6.59, 8.11, 14.0], [0.87, 11.63, 11.4], [14.35, 3.54, 10.62], [8.91, 8.65, 11.27], [14.16, 5.58, 6.6], [8.94, 5.48, 7.84], [2.73, 3.6, 7.34], [12.06, 7.45, 9.65], [1.77, 4.85, 0.23], [4.43, 8.92, 10.79], [8.2, 9.37, 7.34], [11.9, 9.39, 6.06], [3.23, 2.94, 11.72], [11.69, 11.48, 2.74], [10.5, 1.25, 9.84], [4.1, 2.57, 3.56], [1.28, 9.28, 8.1], [0.11, 2.78, 3.68], [0.69, 7.31, 11.57], [7.66, 12.31, 11.29], [7.98, 12.71, 4.62], [5.56, 1.1, 8.99], [13.8, 1.69, 0.2], [0.08, 11.97, 5.92], [10.67, 13.17, 6.82]]}}, "density": {"method": "The volume that VASP's r²SCAN+rVV10 gave after the learned potential's quench.", "known_error": "It was about 4% under the measured density in 32 chalcogenide glasses and films.", "g_per_cm3": 5.76}, "thermal_conductivity": {"method": "Calculated by the harmonic theory of Allen and Feldman, in r²SCAN+rVV10 without spin, by our plane-wave PAW DFT code. That relaxed the cell's atoms again at its volume, to 0.003 eV/Å, and found its force constants by perturbation theory, at 300 eV and Γ. They were interpolated to 4×4×4 wavevectors. The long-ranged forces of the Born charges are left out in this cell, where the filled and empty levels at that k-point, which may be a defect's, lie within 0.5 eV, and the levels there are smeared by 0.05 eV. A mode's diffusivity sums its couplings to the others by the heat flux, and we gave that sum's delta function a Gaussian's standard deviation of 0.33 meV, which is four spacings of the lower half of the modes. The modes have Bose–Einstein statistics, and the structure is frozen at every temperature. Anharmonicity, the long free paths of sound waves, any electrons' heat and a film's interfaces are left out.", "known_error": "It usually reads low, and it failed its check on changes. For about 35 chalcogenide glasses and films at room temperature, it gave a median of about 0.75 of the measured value, and 0.6 to 1.15 for eight in ten. Most bulk selenides read about 0.7, as did Ge₂Sb₂Te₅, the best-measured film, while one laboratory's films and two Te-rich glasses mostly read high. It followed the changes among bulk Ge–Ga–Se glasses, but among like tellurides it did worse than assuming none. Other temperatures are unchecked, and many such glasses soften or crystallise below 600 K.", "at_300_k_w_per_m_k": 0.164, "along_x_y_and_z_at_300_k_w_per_m_k": [0.173, 0.149, 0.171], "by_temperature_w_per_m_k": {"100 K": 0.154, "150 K": 0.16, "200 K": 0.163, "250 K": 0.164, "300 K": 0.164, "400 K": 0.165, "500 K": 0.165, "600 K": 0.166}}, "notes_on_the_results": {"remarks": ["1 of the 6 melts showed Bragg peaks at first, and ended amorphous only when cooled again, faster."]}, "run_times": ["r²SCAN+rVV10 relaxation, perturbation theory and Allen–Feldman sums in our DFT code (97 atoms): 1,034 s on 16 vCPUs (AMD EPYC)."]}